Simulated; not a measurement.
{"material": "amorphous Sn₃₉Al₃₁Ga₃₀ oxide", "family": "amorphous oxide semiconductors", "design": {"base": "Sn", "second": "Ga", "second_percent": 30, "third": "Al", "third_percent": 31, "fourth": null, "fourth_percent": 0}, "nominal_atomic_percent": {"Al": 11.5, "Ga": 11.13, "O": 62.89, "Sn": 14.47}, "method": "One cell of this glass, which learned potentials quenched from the melt and DFT then relaxed. One cell's values scatter about the glass's. Springs kept the hot anions from pairing. So fast a quench leaves more disorder than a real glass has, and the composition may really crystallise or unmix. VASP then calculated the cells in r²SCAN+rVV10 at one k-point, without spin. A cell counts as relaxed if no force is over 0.15 eV/Å. A learned potential proposes how the ions follow a strain or a field, and directions in which it slides are pinned. That can leave one cell's modulus a fifth too high. The moduli are Voigt's averages, an upper bound. Neighbours are counted within 1.32 times the cation's usual distance to its three nearest anions, and their means are over the cations. The mean bond length averages each kind of bond's median. The formation energy is from the elements' crystals and molecules, whose runs had their own cutoff and k-meshes, with no correction. The electrons' responses are plain r²SCAN's. The spectrum is of independent electrons on a finer mesh, with the empty bands raised by HSE06's shift. Tauc's line is fitted where α is 30,000 to 200,000 per cm, and no gap is given where it ends well below the cells' lowest transitions. The index is at 633 nm, from ε∞ in a finite field, with that spectrum's dispersion.", "check_against_measurements": {"summary": "Against measurements on dense films and bulk glasses of oxides and oxynitrides, this method's mean error, and its root-mean-square error in a change, were: density 1% low and 5% (45 cases); Young's modulus 18% low and 21% (29 cases); index 1% high and 3% (34 cases); dielectric constant κ 3% low and 37% (76 cases); Tauc gap 13% low and 23% (31 cases, and 1 with no value). Over amorphous materials of all sorts, they were 1% high and 2% for 50 bond lengths, and 1% high and 13% for 53 coordination numbers. No formation energy or thermal conductivity was compared.", "properties": {"density": {"bar": "met", "least_change_taken_as_resolved": "12%"}, "Young's modulus": {"bar": "missed, with an error in a change of 21% (23% among films), against a bar of 11% and 64% for predicting no change", "least_change_taken_as_resolved": "26%"}, "refractive index": {"bar": "missed, with an error in a change of 4.1% among films, against a bar of 3.5% and 19% for predicting no change", "least_change_taken_as_resolved": "7%"}, "dielectric constant κ": {"bar": "missed, with an error in a change of 37% (45% among films), against a bar of 15% and 90% for predicting no change", "least_change_taken_as_resolved": "57%"}, "mean bond length": {"bar": "missed, with an error in a change of 2.7% among films, against a bar of 2% and 22% for predicting no change", "least_change_taken_as_resolved": "4%"}, "mean coordination number": {"bar": "missed, with an error in a change of 13% (15% among films), against a bar of 10% and 69% for predicting no change", "least_change_taken_as_resolved": "17%"}}}, "atoms_in_the_cell": {"Al": 11, "Ga": 11, "O": 63, "Sn": 15}, "density_g_per_cm3": 5.508, "youngs_modulus_gpa": 144.918, "mean_coordination": 5.189, "mean_bond_length_angstrom": 1.96, "formation_energy_ev_per_atom": -2.217, "bulk_modulus_gpa": 114.791, "shear_modulus_gpa": 56.187, "failures": [], "structure_from_the_learned_potential": {"cubic_cell_side_angstrom": 10.551, "positions_angstrom": {"Al": [[10.067, 5.036, 1.157], [5.685, 8.763, 1.89], [0.946, 7.119, 9.604], [7.446, 6.808, 0.47], [1.832, 2.071, 8.431], [6.628, 6.063, 3.906], [8.902, 7.043, 8.213], [5.308, 5.271, 9.299], [8.245, 9.83, 0.991], [7.385, 2.289, 2.663], [6.047, 5.334, 6.545]], "Ga": [[5.483, 0.289, 4.507], [2.479, 4.635, 10.467], [7.071, 2.776, 5.831], [4.963, 2.706, 7.85], [4.853, 5.826, 1.905], [5.302, 2.083, 0.25], [3.199, 6.451, 7.558], [9.184, 5.001, 4.883], [0.805, 5.085, 7.046], [9.523, 7.495, 2.835], [0.503, 2.992, 3.359]], "O": [[8.41, 6.328, 3.869], [5.913, 6.732, 5.383], [0.902, 7.443, 2.734], [8.574, 2.801, 7.001], [9.534, 9.215, 1.967], [0.968, 5.764, 0.208], [0.36, 5.597, 5.282], [7.368, 4.654, 5.451], [9.745, 3.922, 10.286], [0.313, 9.008, 6.913], [0.406, 4.778, 2.697], [5.888, 5.937, 0.296], [0.782, 0.885, 7.595], [2.016, 2.619, 2.3], [8.019, 6.249, 9.467], [5.127, 3.774, 6.272], [8.97, 6.434, 1.343], [2.651, 7.173, 5.506], [7.848, 2.266, 9.572], [6.91, 1.798, 4.303], [5.633, 10.126, 2.87], [1.378, 6.525, 8.046], [9.483, 5.479, 7.525], [6.093, 7.193, 2.596], [1.979, 8.362, 10.209], [10.38, 1.462, 2.383], [9.844, 8.581, 4.346], [1.69, 10.12, 1.867], [3.028, 4.418, 4.009], [4.298, 8.808, 0.718], [3.277, 2.122, 7.368], [10.01, 8.035, 9.24], [2.68, 4.794, 6.743], [7.076, 8.559, 0.761], [3.362, 6.872, 2.558], [9.686, 0.531, 4.989], [3.535, 5.643, 9.35], [8.005, 7.905, 6.99], [8.606, 3.415, 1.968], [8.556, 10.195, 9.861], [1.375, 2.441, 5.026], [1.844, 10.079, 4.457], [8.767, 0.096, 7.458], [5.128, 6.467, 7.682], [0.618, 3.318, 7.628], [7.859, 0.889, 1.579], [4.968, 3.398, 9.531], [6.935, 9.713, 5.412], [5.584, 4.788, 3.261], [4.369, 9.65, 5.655], [3.912, 1.459, 1.257], [2.646, 0.469, 9.48], [3.709, 4.48, 1.271], [9.558, 3.231, 4.588], [6.214, 1.557, 7.155], [5.933, 2.767, 1.801], [5.535, 0.583, 9.808], [3.277, 8.511, 7.793], [2.003, 2.932, 9.989], [6.639, 4.597, 8.123], [4.218, 1.901, 4.368], [5.868, 9.286, 8.306], [0.175, 0.95, 10.265]], "Sn": [[4.032, 3.039, 2.681], [2.286, 9.067, 6.041], [1.864, 6.062, 3.92], [10.332, 10.043, 8.702], [2.414, 8.309, 1.568], [9.234, 2.071, 0.581], [0.186, 10.25, 3.375], [3.166, 3.191, 5.615], [8.51, 4.062, 8.651], [8.914, 9.38, 5.877], [10.298, 2.056, 6.195], [4.051, 9.594, 9.375], [5.803, 8.411, 6.487], [7.152, 0.461, 8.603], [1.985, 1.278, 0.779]]}}, "structure_relaxed_by_dft": {"cubic_cell_side_angstrom": 10.511, "positions_angstrom": {"Al": [[9.944, 4.918, 1.214], [5.658, 8.697, 1.841], [0.839, 7.059, 9.618], [7.456, 6.77, 0.412], [1.818, 2.02, 8.434], [6.633, 6.019, 3.901], [8.866, 6.974, 8.091], [5.237, 5.267, 9.244], [8.192, 9.808, 1.007], [7.428, 2.349, 2.653], [5.963, 5.316, 6.504]], "Ga": [[5.47, 0.298, 4.455], [2.436, 4.64, 10.453], [7.006, 2.774, 5.803], [4.923, 2.666, 7.832], [4.863, 5.821, 1.882], [5.359, 2.111, 0.243], [3.137, 6.467, 7.545], [9.145, 5.033, 5.053], [0.825, 5.02, 7.024], [9.493, 7.444, 2.832], [0.504, 3.006, 3.368]], "O": [[8.405, 6.303, 3.906], [5.846, 6.709, 5.336], [0.913, 7.429, 2.732], [8.5, 2.753, 7.003], [9.493, 9.175, 1.949], [0.903, 5.719, 0.255], [0.422, 5.582, 5.27], [7.287, 4.649, 5.422], [9.722, 3.873, 10.193], [0.301, 8.927, 6.887], [0.443, 4.775, 2.701], [5.896, 5.925, 0.252], [0.805, 0.833, 7.547], [2.054, 2.618, 2.333], [8.091, 6.126, 9.402], [5.095, 3.727, 6.239], [8.915, 6.382, 1.348], [2.652, 7.157, 5.529], [7.739, 2.279, 9.568], [6.906, 1.807, 4.259], [5.62, 10.062, 2.821], [1.29, 6.468, 8.06], [9.366, 5.411, 7.306], [6.112, 7.159, 2.578], [1.807, 8.371, 10.182], [10.365, 1.474, 2.353], [9.829, 8.544, 4.332], [1.722, 10.095, 1.877], [3.047, 4.407, 4.027], [4.267, 8.731, 0.661], [3.245, 2.069, 7.34], [9.877, 7.98, 9.187], [2.697, 4.748, 6.779], [7.052, 8.519, 0.696], [3.378, 6.881, 2.556], [9.639, 0.534, 4.952], [3.487, 5.699, 9.359], [7.942, 7.858, 6.92], [8.677, 3.458, 1.921], [8.56, 10.241, 9.862], [1.358, 2.429, 5.028], [1.838, 10.069, 4.446], [8.761, 0.065, 7.44], [5.079, 6.455, 7.65], [0.59, 3.269, 7.629], [7.856, 0.921, 1.598], [4.903, 3.412, 9.493], [6.91, 9.697, 5.366], [5.566, 4.764, 3.255], [4.342, 9.626, 5.633], [3.962, 1.483, 1.261], [2.673, 0.483, 9.459], [3.699, 4.489, 1.276], [9.506, 3.256, 4.615], [6.171, 1.517, 7.113], [5.988, 2.828, 1.777], [5.534, 0.587, 9.764], [3.213, 8.505, 7.807], [2.002, 2.926, 9.966], [6.573, 4.592, 8.08], [4.225, 1.881, 4.354], [5.869, 9.242, 8.252], [0.241, 0.949, 10.19]], "Sn": [[4.075, 3.058, 2.684], [2.264, 9.06, 6.032], [1.887, 6.045, 3.906], [10.335, 9.957, 8.684], [2.382, 8.269, 1.536], [9.228, 2.025, 0.522], [0.192, 10.215, 3.345], [3.147, 3.154, 5.603], [8.438, 4.052, 8.613], [8.879, 9.345, 5.837], [10.235, 2.03, 6.184], [4.085, 9.593, 9.316], [5.778, 8.383, 6.429], [7.145, 0.461, 8.555], [2.029, 1.295, 0.812]]}}, "run_times": ["melt and quench on the learned potential PET-MAD-S 1.6 (with VASP's single points, to correct its pressure), 6 runs (97 to 100 atoms): 1,834 to 3,491 s each on 16 vCPUs (AMD EPYC, Intel Xeon).", "r²SCAN+rVV10 relaxation in VASP, 6 runs (97 to 100 atoms): 470 to 1,840 s each on 16 vCPUs (AMD EPYC, Intel Xeon).", "r²SCAN response to a field in VASP, 4 runs (97 atoms): 855 to 2,217 s each on 16 vCPUs (AMD EPYC, Intel Xeon).", "r²SCAN+rVV10 force constants in VASP, 4 runs (97 atoms): 1,038 to 1,513 s each on 16 vCPUs (AMD EPYC, Intel Xeon).", "r²SCAN+rVV10 elastic constants in VASP, 6 runs (97 to 100 atoms): 1,390 to 3,727 s each on 16 vCPUs (AMD EPYC, Intel Xeon).", "HSE06 levels in VASP, 4 runs (97 atoms): 227 to 609 s each on 16 vCPUs (AMD EPYC, Intel Xeon).", "r²SCAN optical spectrum in VASP, 4 runs (97 atoms): 968 to 2,102 s each on 16 vCPUs (AMD EPYC, Intel Xeon)."]}